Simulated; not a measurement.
{"formula": "(NH4)2Si(NH3)S3·2NH3", "space_group": "P-1", "property": "electric field gradients and quadrupole couplings", "method": {"name": "r²SCAN+rVV10", "program": "dft", "known_error": "In our tests on 74 crystals, 83 quadrupole couplings of various elements lay typically 10% from the measured ones, and within 25% four times in five, though small ones can be far off."}, "notes": ["The gradients are for atoms at rest. Vzz is the tensor's principal value of largest size. A coupling is the size of eQVzz/h, for the isotope's tabulated quadrupole moment Q (Stone, IAEA, INDC(NDS)-0833, 2021). A site's number counts its element's sites in the structure's order.", "Our tests had no ²H, and no ¹⁴N in a molecule. Where water or a CH₃, NH₃ or NH₄ group turns, a measured coupling is an average, and can be far smaller.", "The remaining notes are on the crystal's structure and ground state.", "In a crystal of molecules, the gap in r²SCAN+rVV10 was typically 35 to 45% narrower than by G₀W₀ in our tests."], "caution": "Some of these results are doubtful; see the notes after them.", "values": {"sites": {"Si": {"Vzz_1e21_V_per_m2": 4.14, "asymmetry": 0.37}, "N1": {"Vzz_1e21_V_per_m2": -6.81, "asymmetry": 0.07, "Vzz_axis": "at 67° to the line to its nearest atom, an H", "isotope": "14N", "quadrupole_coupling_size_MHz": 3.37, "highest_NQR_line_MHz": 2.58}, "N2": {"Vzz_1e21_V_per_m2": 0.51, "asymmetry": 0.34, "Vzz_axis": "at 15° to the line to its nearest atom, an H", "isotope": "14N", "quadrupole_coupling_size_MHz": 0.252, "highest_NQR_line_MHz": 0.21}, "N3": {"Vzz_1e21_V_per_m2": -2.81, "asymmetry": 0.3, "Vzz_axis": "at 71° to the line to its nearest atom, an H", "isotope": "14N", "quadrupole_coupling_size_MHz": 1.39, "highest_NQR_line_MHz": 1.15}, "N4": {"Vzz_1e21_V_per_m2": -7.04, "asymmetry": 0.09, "Vzz_axis": "at 65° to the line to its nearest atom, an H", "isotope": "14N", "quadrupole_coupling_size_MHz": 3.48, "highest_NQR_line_MHz": 2.69}, "N5": {"Vzz_1e21_V_per_m2": 1.4, "asymmetry": 0.87, "Vzz_axis": "at 17° to the line to its nearest atom, an H", "isotope": "14N", "quadrupole_coupling_size_MHz": 0.69, "highest_NQR_line_MHz": 0.667}, "H1": {"Vzz_1e21_V_per_m2": 3.58, "asymmetry": 0.11, "isotope": "2H", "quadrupole_coupling_size_MHz": 0.247, "highest_NQR_line_MHz": 0.192}, "H2": {"Vzz_1e21_V_per_m2": 2.73, "asymmetry": 0.01, "isotope": "2H", "quadrupole_coupling_size_MHz": 0.189, "highest_NQR_line_MHz": 0.142}, "H3": {"Vzz_1e21_V_per_m2": 3.5, "asymmetry": 0.1, "isotope": "2H", "quadrupole_coupling_size_MHz": 0.242, "highest_NQR_line_MHz": 0.188}, "H4": {"Vzz_1e21_V_per_m2": 3.43, "asymmetry": 0.11, "isotope": "2H", "quadrupole_coupling_size_MHz": 0.237, "highest_NQR_line_MHz": 0.184}, "H5": {"Vzz_1e21_V_per_m2": 2.53, "asymmetry": 0.03, "isotope": "2H", "quadrupole_coupling_size_MHz": 0.175, "highest_NQR_line_MHz": 0.132}, "H6": {"Vzz_1e21_V_per_m2": 2.65, "asymmetry": 0.05, "isotope": "2H", "quadrupole_coupling_size_MHz": 0.183, "highest_NQR_line_MHz": 0.14}, "H7": {"Vzz_1e21_V_per_m2": 3.1, "asymmetry": 0.04, "isotope": "2H", "quadrupole_coupling_size_MHz": 0.214, "highest_NQR_line_MHz": 0.163}, "H8": {"Vzz_1e21_V_per_m2": 3.39, "asymmetry": 0.1, "isotope": "2H", "quadrupole_coupling_size_MHz": 0.234, "highest_NQR_line_MHz": 0.182}, "H9": {"Vzz_1e21_V_per_m2": 2.47, "asymmetry": 0.01, "isotope": "2H", "quadrupole_coupling_size_MHz": 0.171, "highest_NQR_line_MHz": 0.128}, "H10": {"Vzz_1e21_V_per_m2": 1.83, "asymmetry": 0.01, "isotope": "2H", "quadrupole_coupling_size_MHz": 0.127, "highest_NQR_line_MHz": 0.095}, "H11": {"Vzz_1e21_V_per_m2": 3.07, "asymmetry": 0.02, "isotope": "2H", "quadrupole_coupling_size_MHz": 0.212, "highest_NQR_line_MHz": 0.16}, "H12": {"Vzz_1e21_V_per_m2": 3.59, "asymmetry": 0.1, "isotope": "2H", "quadrupole_coupling_size_MHz": 0.248, "highest_NQR_line_MHz": 0.193}, "H13": {"Vzz_1e21_V_per_m2": 2.04, "asymmetry": 0.03, "isotope": "2H", "quadrupole_coupling_size_MHz": 0.141, "highest_NQR_line_MHz": 0.107}, "H14": {"Vzz_1e21_V_per_m2": 2.9, "asymmetry": 0.01, "isotope": "2H", "quadrupole_coupling_size_MHz": 0.201, "highest_NQR_line_MHz": 0.151}, "H15": {"Vzz_1e21_V_per_m2": 3.07, "asymmetry": 0.03, "isotope": "2H", "quadrupole_coupling_size_MHz": 0.212, "highest_NQR_line_MHz": 0.161}, "H16": {"Vzz_1e21_V_per_m2": 2.77, "asymmetry": 0.03, "isotope": "2H", "quadrupole_coupling_size_MHz": 0.191, "highest_NQR_line_MHz": 0.145}, "H17": {"Vzz_1e21_V_per_m2": 3.51, "asymmetry": 0.11, "isotope": "2H", "quadrupole_coupling_size_MHz": 0.242, "highest_NQR_line_MHz": 0.188}, "S1": {"Vzz_1e21_V_per_m2": 10.7, "asymmetry": 0.07, "isotope": "33S", "quadrupole_coupling_size_MHz": 18.0, "highest_NQR_line_MHz": 9.02}, "S2": {"Vzz_1e21_V_per_m2": 10.7, "asymmetry": 0.18, "isotope": "33S", "quadrupole_coupling_size_MHz": 18.0, "highest_NQR_line_MHz": 9.02}, "S3": {"Vzz_1e21_V_per_m2": 10.7, "asymmetry": 0.18, "isotope": "33S", "quadrupole_coupling_size_MHz": 17.9, "highest_NQR_line_MHz": 9.02}}}, "structure": {"cell": {"a": 6.245, "b": 6.503, "c": 12.783, "alpha": 97.37, "beta": 90.96, "gamma": 93.97}, "sites": [["Si", "2i", 0.1155, 0.1797, 0.1955], ["N", "2i", 0.1575, 0.6567, 0.445], ["N", "2i", 0.233, 0.39, 0.8935], ["N", "2i", 0.2694, 0.9729, 0.12], ["N", "2i", 0.3416, 0.1487, 0.6224], ["N", "2i", 0.37, 0.5935, 0.6334], ["H", "2i", 0.0167, 0.6955, 0.4784], ["H", "2i", 0.0951, 0.4518, 0.8689], ["H", "2i", 0.1939, 0.7657, 0.3963], ["H", "2i", 0.1308, 0.5171, 0.3988], ["H", "2i", 0.226, 0.2304, 0.8691], ["H", "2i", 0.2354, 0.9504, 0.0392], ["H", "2i", 0.2395, 0.8321, 0.1473], ["H", "2i", 0.2063, 0.072, 0.6461], ["H", "2i", 0.2397, 0.4127, 0.9759], ["H", "2i", 0.2989, 0.6239, 0.5614], ["H", "2i", 0.2932, 0.6697, 0.6958], ["H", "2i", 0.341, 0.1137, 0.5424], ["H", "2i", 0.3624, 0.4321, 0.6371], ["H", "2i", 0.368, 0.4639, 0.866], ["H", "2i", 0.4312, 0.0127, 0.1314], ["H", "2i", 0.4723, 0.3448, 0.3614], ["H", "2i", 0.4694, 0.0805, 0.6502], ["S", "2i", 0.1668, 0.1299, 0.3499], ["S", "2i", 0.2015, 0.8868, 0.8614], ["S", "2i", 0.2555, 0.4581, 0.1523]], "relaxed_in": "r²SCAN+rVV10", "starting_structure": "a measured one from the Crystallography Open Database"}, "ground_state": {"method": "r²SCAN+rVV10", "program": "dft", "energy_above_hull_meV_per_atom": 0, "magnetic_order": "none"}, "notes_on_the_results": {"notes": ["By Löwdin's projections, N1's p orbital along the axis of Vzz holds 1.73 electrons, and the two across it 1.33 each on average; N3's p orbital along the axis of Vzz holds 1.53 electrons, and the two across it 1.38 each on average; N4's p orbital along the axis of Vzz holds 1.74 electrons, and the two across it 1.32 each on average. These counts move charge from anions to cations, so they compare only between sites with like neighbours, and to about 0.03 electron. In our tests such counts followed large changes of a gradient, but not always those of about 10%.", "Where the asymmetry is near 1, Vzz's sign and axis say little."]}, "run_times": {"this_property": ["r²SCAN+rVV10 single point with electric field gradients (52 atoms, 90 k-points): 16 s on 16 vCPUs (AMD EPYC).", "r²SCAN+rVV10 single point (52 atoms, 90 k-points): 32 s on 16 vCPUs (AMD EPYC).", "Together these used 13 vCPU-minutes."]}}